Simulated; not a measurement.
{"formula": "GaAl7O12", "space_group": "R-3", "property": "point defect", "of": {"defect": "interstitial Ga"}, "method": {"name": "HSE06 supercell at one k-point, with the atoms relaxed from where r²SCAN left them after a search in PBEsol, and corrected for its size, with r²SCAN's changes of energy in a larger supercell of 160 atoms", "program": "VASP 6.6.1, with our DFT code for the band gap and the permittivities, and pydefect 0.10.1 for the correction", "known_error": "This sort of defect wasn't checked systematically, but donors' levels deeper than 0.1 eV were 0.3 eV from measured ones on average, and anion vacancies' 0.5 eV; those tests had no larger supercell and no relaxation in the hybrid."}, "notes": ["Charges from +3 to −1 were calculated, in a supercell of 80 atoms whose images lie 9.6 Å apart. There, at one mean-value k-point, away from Γ, VASP relaxed 44 defect structures with PBEsol, and then, with r²SCAN, the best at each charge that the defect held. A relaxation stops, often at its first step in the second functional, once it is predicted to gain under 4 meV more in the first or 8 meV in the second, and that gain is counted. One that runs out of steps may have up to 50 meV left. The size correction (after Kumagai and Oba) uses a static permittivity of 9.6 to 12.0 by axis.", "Each charge's spin was chosen in PBEsol, at a k-point that splits degenerate levels, so a higher one may be the true one. Only its likeliest places were calculated, so a lower one may have been missed. Only the nearest neighbours are listed, so longer bonds may be left out.", "The remaining notes are on the crystal's structure and ground state.", "The gap in r²SCAN is typically 20 to 30% too narrow, by our tests."], "caution": "Some of these results are doubtful; see the notes after them.", "values": {"host_band_gap_eV": 7.45, "stable_charges": [3, 1, -1], "transition_levels": [{"charges": "+3/+1", "above_valence_band_eV": 4.92, "below_conduction_band_eV": 2.53}, {"charges": "+1/-1", "above_valence_band_eV": 5.64, "below_conduction_band_eV": 1.81}]}, "structure": {"cell": {"a": 9.575, "c": 13.056}, "sites": [["Ga", "6c", 0, 0, 0.1435], ["Al", "6c", 0, 0, 0.3511], ["Al", "18f", 0.0017, 0.5011, 0.1475], ["Al", "18f", 0.0024, 0.5004, 0.3514], ["O", "18f", 0.0005, 0.347, 0.7513], ["O", "18f", 0.0025, 0.1565, 0.2523], ["O", "18f", 0.0138, 0.179, 0.5833], ["O", "18f", 0.0139, 0.8276, 0.0815]], "relaxed_in": "r²SCAN", "starting_structure": "an ordered model of a disordered alloy, made by putting other elements into a structure from the Materials Project or the Crystallography Open Database and relaxing it with the learned potential PET-OMat"}, "ground_state": {"method": "r²SCAN", "program": "our DFT code", "energy_above_hull_meV_per_atom": 8, "magnetic_order": "none"}, "notes_on_the_results": {"notes": ["VASP then relaxed the perfect cell and five of the defect's structures in HSE06, on the same lattice. The perfect cell's atoms moved by up to 0.01 Å, which gained 0.01 eV, and the defect's structures were given the same moves beforehand. The valence-band top is the perfect cell's highest level, moved by r²SCAN's step from its k-point to the true top. The gap of 7.45 eV is HSE06's by our DFT code on r²SCAN's structure, plus the 0.05 eV by which relaxing widened it at the cell's k-point.", "With r²SCAN, VASP also relaxed the states that are stable or nearly so in a larger supercell, of 160 atoms whose images lie 11.9 Å apart, and corrected them likewise. That changed their energies by +0.06 eV at +3, −0.04 eV at +2, −0.14 eV at +1, −0.25 eV at 0 and −0.39 eV at −1. HSE06 wasn't run in that cell, and its energies at those charges are given the same changes. A still larger cell might move a level by up to as much again, either way.", "As the Fermi level rises through the gap, the defect's charge goes from +3 to +1, then −1. (+3/+1) lies 4.92 eV above the valence-band top and 2.53 eV below the conduction-band bottom. It takes more than one electron at once (negative U), and there the charge +2 lies 0.64 eV higher. (+1/−1) lies 5.64 eV above the valence-band top and 1.81 eV below the conduction-band bottom. It takes more than one electron at once (negative U), and there the charge 0 lies 0.34 eV higher.", "Counting from the valence-band top, the study from r²SCAN's energies, in HSE06's gap of 7.40 eV on r²SCAN's structure, has (+3/+1) at 4.95 eV; (+1/−1) at 5.67 eV.", "At a charge of +3, it has 6 O at 1.92 Å. At a charge of +1, it has 6 O at 2.02 to 2.19 Å and 2 Ga at 2.11 to 2.44 Å. At a charge of −1, it has 2 Ga at 2.16 Å and 6 O at 2.19 to 2.38 Å.", "The defect's own relaxation in HSE06 gained 0.02 eV at +3, 0.01 eV at +2, 0.02 eV at +1, 0.03 eV at 0 and 0.02 eV at −1.", "The following capture's numbers are only for information, and aren't settled, since one of its two states isn't counted as stable. At a charge of −1 the defect can capture a hole from the valence-band top, which frees 5.30 eV. The atoms then move, by 2.0 amu^½ Å in mass-weighted distance, and give 1.17 eV to phonons, so the emission peaks at 4.13 eV. Of that relaxation, 0.47 eV is the correction for the cell's size, mostly for the ions' polarisation beyond it. The motion and its forces are only those within the cell. By the forces that set off that motion, the phonons' mean energy is 72 meV, and so the Huang–Rhys factor is 16. That makes the band 0.68 eV wide at half its height in the cold, and 0.73 eV at 300 K. The two states' parabolas cross 3.6 eV up, which is the classical barrier to capture without light. Any error in HSE06's gap passes into these energies. This capture is at the level (0/−1), 5.30 eV above the valence-band top and 2.15 eV below the conduction-band bottom. That isn't among the levels above, since the state at a charge of 0 misses being stable by 0.34 eV where it comes nearest. In that state, with one unpaired electron and 86% of the atoms' spin on two Ga and three O, it has 2 Ga at 2.15 to 2.26 Å and 6 O at 2.18 to 2.25 Å.", "HSE06 often makes so wide a gap too narrow, by a few tenths of an eV or, in the widest, by over 2 eV, so levels may lie further from one edge or both than is given, and one just inside the true gap may be missed."]}, "run_times": {"this_property": ["Our DFT code, r²SCAN single point (40 atoms, 32 k-points): 21 s on 4 vCPUs (AMD EPYC 7R32).", "Our DFT code, HSE06 single point with band energies (40 atoms, 3×3×3 k-mesh, bands at 4 k-points): 71 s on 16 vCPUs (AMD EPYC 9R45).", "Our DFT code, r²SCAN single point with band energies (40 atoms, 54 k-points, bands at 4 k-points): 31 s on 4 vCPUs (AMD EPYC 7R43).", "Our DFT code, r²SCAN DFPT Γ-point phonons, permittivity and Born charges with their ground state (40 atoms, 32 k-points, further k-points of its own for the field's response): 69 s on 16 vCPUs (AMD EPYC).", "pydefect, finite-size charge corrections, 54 runs: 2 to 4 s each on 4 vCPUs, summing to 2.0 min.", "Its runs, timed or not, include those on the perfect crystal, and the semilocal search for the defect's structures."]}}